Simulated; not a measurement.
{"formula": "LiTlNpS3", "space_group": "Cmcm", "property": "electric field gradients and quadrupole couplings", "method": {"name": "r²SCAN", "program": "dft", "known_error": "In our tests on 74 crystals, none a known magnet or with a U, 83 quadrupole couplings lay typically 10% from the measured ones, but small ones can be far off, and in four salts with nearly degenerate d orbitals Fe's Mössbauer splittings were mostly 1.6 to 3 times too large."}, "notes": ["The gradients are for atoms at rest. Vzz is the tensor's principal value of largest size. A coupling is the size of eQVzz/h, for the isotope's tabulated quadrupole moment Q (Stone, IAEA, INDC(NDS)-0833, 2021). A site's number counts its element's sites in the structure's order.", "Spin–orbit coupling is left out, which can move the gradients at and beside Tl and Np. In our tests it moved some heavy elements' by next to nothing, and Bi's in Bi₂Se₃ by over half.", "We haven't compared a gradient at Tl with measurement, so the known error doesn't cover it.", "The gradients are those of the magnetic state, whose order, uneven filling of the orbitals or slight distortion can give a site a gradient or an asymmetry that the structure's symmetry forbids. Where it makes a site's atoms differ, the largest is given. An NQR line leaves out the hyperfine field of that order, which would split it.", "The remaining notes are on the crystal's structure and ground state.", "A partly filled 5f shell has several states in r²SCAN, and a calculation can end in one that is up to 0.1 eV per atom above the lowest, with another gap and another ranking of the magnetic orders.", "The ground state's moments on neptunium are the spins alone, without the orbital moments that spin–orbit coupling brings. The real moments on neptunium, and their order, may be quite different, or they may vanish.", "r²SCAN puts the filled 5f levels of neptunium too high and the empty ones too low, so the real gap may be much wider than r²SCAN's.", "The ground state's two gaps alone don't show whether spin–orbit coupling has inverted the bands.", "r²SCAN can choose the wrong magnetic order, or give one to a crystal that really has none."], "structure": {"cell": {"a": 4.066, "b": 13.669, "c": 10.596}, "sites": [["Li", "4c", 0, 0.451, 0.25], ["Tl", "4c", 0, 0.7278, 0.25], ["Np", "4a", 0, 0, 0], ["S", "4c", 0, 0.05, 0.25], ["S", "8f", 0, 0.3754, 0.047]], "relaxed_in": "r²SCAN", "starting_structure": "a calculated one from the Open Quantum Materials Database"}, "values": {"sites": {"Li": {"Vzz_1e21_V_per_m2": -0.086, "asymmetry": 0.52, "Vzz_axis": "along c", "isotope": "7Li", "quadrupole_coupling_size_MHz": 0.083, "highest_NQR_line_MHz": 0.043}, "Tl": {"Vzz_1e21_V_per_m2": -4.18, "asymmetry": 0.61}, "Np": {"Vzz_1e21_V_per_m2": null}, "S1": {"Vzz_1e21_V_per_m2": 0.75, "asymmetry": 0.49, "isotope": "33S", "quadrupole_coupling_size_MHz": 1.25, "highest_NQR_line_MHz": 0.65}, "S2": {"Vzz_1e21_V_per_m2": 0.97, "asymmetry": 0.65, "isotope": "33S", "quadrupole_coupling_size_MHz": 1.63, "highest_NQR_line_MHz": 0.872}}}, "ground_state": {"method": "r²SCAN", "program": "dft", "energy_above_hull_meV_per_atom": 3, "magnetic_order": "antiferromagnetic"}, "notes_on_the_results": {"notes": ["In 10²¹ V/m², Vzz comes out as −23.3 (asymmetry 0.60) at Np. That isn't given as a value, since the f shell may be partly filled, and this calculation can't be relied on for which of its orbitals are filled."]}, "run_times": {"this_property": ["r²SCAN single point with electric field gradients (24 atoms, 80 k-points, spin-polarised): 4.7 min on 16 vCPUs (Intel Xeon)."]}}